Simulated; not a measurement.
{"formula": "Ba2Pd5In4", "space_group": "Fmmm", "property": "optical response and colour of a metal", "method": {"name": "r²SCAN", "program": "dft", "known_error": "In our tests on 21 metals, its reflectance near 633 nm missed the measured one by 4 percentage points in the median, but by 19 to 28 in copper, TiN and AuAl₂, and in an earlier test by 38 in VN."}, "notes": ["The spectrum is that of independent particles, without local fields or spin–orbit coupling. The free electrons' damping isn't calculated, but taken as 0.1 eV. The transitions between bands are smeared by 0.1 eV, and their lifetimes, which would smooth peaks and dips, are left out.", "A reflectance is a flat surface's at normal incidence, and the colour is that of its mirror reflection in daylight. They and ε are means over polarisations. The film is free-standing and has that mean ε, and the sunlight is AM1.5G. The sphere is far smaller than the wavelength, and a value for a range is a mean over photon energy.", "The lowest plasmon is taken as the first energy at which ε₁ rises through zero with an ε₂ under 2, or under 5 if that zero is sharp. The strongest peak of energy loss can lie far higher. Over 8 eV ε₁ often grazes zero, so the plasmon can be many eV wide, and another zero could have counted. Its energy hasn't been tested against measurement."], "structure": {"cell": {"a": 6.129, "b": 10.471, "c": 16.369}, "sites": [["Ba", "8i", 0, 0, 0.367], ["Pd", "4a", 0, 0, 0], ["Pd", "8e", 0.25, 0.25, 0], ["Pd", "8f", 0.25, 0.25, 0.25], ["In", "16m", 0, 0.1621, 0.1275]], "relaxed_in": "r²SCAN", "starting_structure": "a calculated one from the Alexandria database"}, "values": {"unscreened_plasma_energy_of_free_electrons_eV": 2.83, "least_unscreened_plasma_energy_over_polarisations_eV": 2.5, "polarisation_of_plasmon_and_onset": "along c", "lowest_plasmon_eV": 9.91, "interband_onset_eV": null, "reflectance_percent": {"450 nm": 42, "550 nm": 56, "633 nm": 62, "650 nm": 62}, "permittivity_at_633_nm": {"ε1": -6.4, "ε2": 11}, "interband_ε2": {"0.5 eV": 77, "0.75 eV": 67, "1 eV": 37, "1.25 eV": 22, "1.5 eV": 15, "2 eV": 10, "3 eV": 8.5, "5 eV": 4.9}, "plasmonic_quality_−ε1/ε2_at_633_nm": 0.57, "colour_CIELAB": {"L*": 80, "a*": -1, "b*": 14, "C*": 14}, "sunlight_absorbed_by_an_opaque_piece_percent": 40, "daylight_through_a_10_nm_film_percent": 42, "width_of_hyperbolic_range_eV": 0.0, "absorption_of_a_small_sphere_in_water_um2_per_um3": {"400 to 700 nm": 26, "700 to 1350 nm": 5.9}, "mean_interband_ε2_from_800_to_2500_nm": 41}, "ground_state": {"method": "r²SCAN", "program": "dft", "energy_above_hull_meV_per_atom": 47, "magnetic_order": "none"}, "notes_on_the_results": {"notes": ["The free electrons' plasma energy is 2.83 eV (2.5 along a, 2.5 along b and 3.4 along c). The plasmon is given for light polarised along c, where the crystal conducts best. That polarisation's ε₁ first rises through zero at 8.69 eV, but with an ε₂ of 2.0 that is too damped to count as a plasmon. With such a loss a zero counts only if its width is under a fifth of its energy, and this one's width is 6.68 eV. The lowest zero that is sharp, or has little loss, is the plasmon at 9.91 eV.", "For light polarised along c, the ε₂ of the transitions between bands is already over 1 at 0.3 eV, the lowest energy that is looked at, so no onset is given. A clear window, in which it stays under 1 just above the plasmon, is looked for only where the plasmon lies under 5 eV.", "At 633 nm, by axis, ε is 0.22 + 14i along a, −3.1 + 14i along b and −16 + 5.6i along c. Depending on the polarisation, it reflects 48% along a, 53% along b and 86% along c, a contrast of 38 points.", "Between 0.5 and 5 eV, a small sphere of it in water absorbs with its most prominent peak at 2.60 eV, where its cross-section for each volume is 41 μm² per μm³ and ε is −3.8 + 3.6i for the polarisation that absorbs most. By 5 eV that cross-section has risen further, to 83. The sphere's plasmon needs ε₁ near −3.5 and a small ε₂.", "From 1.31 eV to 3.91 eV, ε₁ is negative for one polarisation and positive for another, and that is the widest of several such stretches. But to count as hyperbolic it has to be larger in size than ε₂ in both, and no such range is 0.05 eV wide. Within that stretch it comes nearest at 1.48 eV, where ε is 4.0 + 16i along a, −1.8 + 14i along b and −32 + 15i along c."]}, "run_times": {"this_property": ["r²SCAN single point with independent-particle optics (11 atoms, 245 k-points, 191 bands, k·p interpolation between the k-points): 3.8 min on 4 vCPUs (AMD EPYC)."]}}